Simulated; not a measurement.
{"series": "XPS lines: C in place of O at the interface, for orthorhombic Hf₀.₅Zr₀.₅O₂ between electrodes, by the electrode", "what_changes": "the electrode. The atom with the hole differs too, as each member says", "about": "These values are gathered from the members' own records, and the series may have further members that aren't given here. A pair of members is compared in the methods that have both. The methods disagree on it if two put it in opposite orders, each by more than any stated margin, and it's otherwise too close to tell if one is within that margin. Signs are counted likewise. A percentage is null where the mean size is within the margin. Agreement between methods doesn't show that they're right.", "quantities": [{"quantity": "the added atom's C 1s binding energy from the Fermi level, in eV", "methods_and_checks": ["XPS binding energies by ΔSCF in VASP 6.6.1, with plane waves to 420 eV and PAW potentials, in the meta-GGA r²SCAN, the meta-GGA LAK and the GGA PBEsol, each self-consistent. A binding energy is the total energy with one core electron taken from one atom, less the ground state's, with the atoms held. The valence electrons relax about the hole. The hole is spherical and has no spin, and the other core electrons are frozen, so there are no multiplets, spin–orbit splittings, satellites or widths. The structures were relaxed beforehand in our DFT code's r²SCAN. The runs have the one k-point (¼, ¼, 0), 0.2 eV of Gaussian smearing and no spin. The electron goes to the Fermi level, so the cell stays neutral. The hole's periodic images are removed by this study's own model of a Gaussian charge between grounded plates, with the oxide's calculated optical permittivity. The metal's electrons screen the hole, partly on its own atom, whose gain is counted in the bands within about 1 eV of the Fermi level. Holes are made only in the metal and within about 5.5 Å of it, since in so small a cell a further one and its images can pull the oxide's conduction band down to the Fermi level. The defect has the lowest form that a search found near its site, from starts that were built by rule or proposed by learned potentials. It's named as it was built, and its bonds show what it became. Only a few of the added and near atoms have a hole. Most near ones were picked for a bond to an added atom or for the largest change of their potential in our DFT code, so they aren't typical. The Fermi level sets its charge. Its own images are removed by that model too, with the static permittivity and a charge that is fitted to the far atoms' levels. Each binding energy is calculated as a difference from the same line in a gas, and put on an absolute scale by the measured C 1s at 290.91 eV in CH₄ (as given in Huang, J. Chem. Theory Comput., 20, 7990, 2024). A shift uses no measured value. Against measurements, this study's HSE06 values (r²SCAN's at metals) were off on average by 0.32 eV (28.4%) in 55 shifts of atoms at interfaces or defects (with the right sign in 50 of the 51 of 0.3 eV or more), 0.33 eV (12.1%) in 16 shifts between layers (with the right sign in 16 of the 16 of 0.3 eV or more) and 0.42 eV (42% of a typical shift of 1 eV) in 38 lines counted from another element's or from a metal's Fermi level. Our marks are 25% with nine right signs in ten for each of the first two groups, and 0.5 eV for the third. By those, the first misses. Without GeO₂'s values, whose miss led us to change Ge's PAW file, the first group was 0.29 eV (26.6%) off, and the first misses. 49 more measured values have no calculated one. A measured peak's assignment to a bonding is itself often inferred, and some were measured on another shell, as Ga's and Ge's 3d. As a test of the frozen core, HSE06's shifts between gas molecules were set against all-electron ΔSCF in PySCF: C 1s was, on average over 6 shifts, 0.09 eV (2%) off, mostly too large. Each value is one atom's, in one small model, and atoms of one bonding differ by a few tenths of an eV in a glass. The core is frozen but for the hole."], "members": [{"member": "TiN(111) with 5.6 more O per nm²: C in place of O (built at O146), 1.4 Å outside the electrode's outer plane at interface 1: C375, added, with bonds to three Ti and two Hf", "r²SCAN": 282.13, "LAK": 282.1, "PBEsol": 282.46}, {"member": "TiN(111) with 5.6 more O per nm²: C in place of O (built at O351), 1.4 Å outside the electrode's outer plane at interface 2: C375, added, with bonds to three Ti and two Zr", "r²SCAN": 282.08, "LAK": 282.03, "PBEsol": 282.45}, {"member": "W(001) with 6.0 more O per nm²: C in place of O (built at O83), in the electrode's outer plane at interface 1: C275, added, with bonds to four W", "note": "With the defect, C275 lies 2.3 Å from the site of O83, on which it was put.", "r²SCAN": 282.76, "LAK": 282.73, "PBEsol": 283.08}], "agreement": {"margin": 0.1, "all methods": {"on_each_member's_sign": {"agree": 3, "disagree": 0}, "on_each_pair's_order": {"agree": 2, "disagree": 0, "too_close_to_tell": 1}}, "LAK against r²SCAN": {"on_each_member's_sign": {"agree": 3, "disagree": 0}, "on_each_pair's_order": {"agree": 2, "disagree": 0, "too_close_to_tell": 1}, "mean_difference": -0.0367, "mean_absolute_difference_as_percent_of_the_mean_size": 0.0, "mean_absolute_difference_in_changes_between_members_as_percent_of_their_mean_size": 2.9}, "PBEsol against r²SCAN": {"on_each_member's_sign": {"agree": 3, "disagree": 0}, "on_each_pair's_order": {"agree": 2, "disagree": 0, "too_close_to_tell": 1}, "mean_difference": 0.34, "mean_absolute_difference_as_percent_of_the_mean_size": 0.1, "mean_absolute_difference_in_changes_between_members_as_percent_of_their_mean_size": 7.4}}}, {"quantity": "the change that the defect makes in an atom's Ti 2p binding energy, in eV", "methods_and_checks": ["XPS binding energies by ΔSCF in VASP 6.6.1, with plane waves to 420 eV and PAW potentials, in the meta-GGA r²SCAN, the meta-GGA LAK and the GGA PBEsol, each self-consistent. A binding energy is the total energy with one core electron taken from one atom, less the ground state's, with the atoms held. The valence electrons relax about the hole. The hole is spherical and has no spin, and the other core electrons are frozen, so there are no multiplets, spin–orbit splittings, satellites or widths. The structures were relaxed beforehand in our DFT code's r²SCAN. The runs have the one k-point (¼, ¼, 0), 0.2 eV of Gaussian smearing and no spin. The electron goes to the Fermi level, so the cell stays neutral. The hole's periodic images are removed by this study's own model of a Gaussian charge between grounded plates, with the oxide's calculated optical permittivity. The metal's electrons screen the hole, partly on its own atom, whose gain is counted in the bands within about 1 eV of the Fermi level. Holes are made only in the metal and within about 5.5 Å of it, since in so small a cell a further one and its images can pull the oxide's conduction band down to the Fermi level. The defect has the lowest form that a search found near its site, from starts that were built by rule or proposed by learned potentials. It's named as it was built, and its bonds show what it became. Only a few of the added and near atoms have a hole. Most near ones were picked for a bond to an added atom or for the largest change of their potential in our DFT code, so they aren't typical. The Fermi level sets its charge. Its own images are removed by that model too, with the static permittivity and a charge that is fitted to the far atoms' levels. Each binding energy is calculated as a difference from the same line in a gas, and put on an absolute scale by the measured Ti 2p₃/₂ at 465.4 eV in TiCl₄ (as given in Kahk, Faraday Discuss., 236, 364, 2022). A shift uses no measured value. Against measurements, this study's HSE06 values (r²SCAN's at metals) were off on average by 0.32 eV (28.4%) in 55 shifts of atoms at interfaces or defects (with the right sign in 50 of the 51 of 0.3 eV or more), 0.33 eV (12.1%) in 16 shifts between layers (with the right sign in 16 of the 16 of 0.3 eV or more) and 0.42 eV (42% of a typical shift of 1 eV) in 38 lines counted from another element's or from a metal's Fermi level. Our marks are 25% with nine right signs in ten for each of the first two groups, and 0.5 eV for the third. By those, the first misses. Without GeO₂'s values, whose miss led us to change Ge's PAW file, the first group was 0.29 eV (26.6%) off, and the first misses. 49 more measured values have no calculated one. A measured peak's assignment to a bonding is itself often inferred, and some were measured on another shell, as Ga's and Ge's 3d. As a test of the frozen core, HSE06's shifts between gas molecules were set against all-electron ΔSCF in PySCF: Ti 2p was, in one shift, 0.29 eV (7%) too large. Each value is one atom's, in one small model, and atoms of one bonding differ by a few tenths of an eV in a glass. The core is frozen but for the hole."], "members": [{"member": "TiN(111) with 5.6 more O per nm²: C in place of O (built at O146), 1.4 Å outside the electrode's outer plane at interface 1: Ti127, bonded to the added C, with bonds to three N, two O and one C", "r²SCAN": -0.08, "LAK": -0.06, "PBEsol": -0.12}, {"member": "TiN(111) with 5.6 more O per nm²: C in place of O (built at O351), 1.4 Å outside the electrode's outer plane at interface 2: Ti11, bonded to the added C, with bonds to three N, two O and one C", "r²SCAN": -0.02, "LAK": 0.01, "PBEsol": -0.07}], "agreement": {"margin": 0.1, "all methods": {"on_each_member's_sign": {"agree": 0, "disagree": 0, "too_close_to_tell": 2}, "on_each_pair's_order": {"agree": 0, "disagree": 0, "too_close_to_tell": 1}}, "LAK against r²SCAN": {"on_each_member's_sign": {"agree": 0, "disagree": 0, "too_close_to_tell": 2}, "on_each_pair's_order": {"agree": 0, "disagree": 0, "too_close_to_tell": 1}, "mean_difference": 0.025, "mean_absolute_difference_as_percent_of_the_mean_size": null, "mean_absolute_difference_in_changes_between_members_as_percent_of_their_mean_size": null}, "PBEsol against r²SCAN": {"on_each_member's_sign": {"agree": 0, "disagree": 0, "too_close_to_tell": 2}, "on_each_pair's_order": {"agree": 0, "disagree": 0, "too_close_to_tell": 1}, "mean_difference": -0.045, "mean_absolute_difference_as_percent_of_the_mean_size": null, "mean_absolute_difference_in_changes_between_members_as_percent_of_their_mean_size": null}}}, {"quantity": "the change that the defect makes in an atom's O 1s binding energy, in eV", "methods_and_checks": ["XPS binding energies by ΔSCF in VASP 6.6.1, with plane waves to 420 eV and PAW potentials, in the meta-GGA r²SCAN, the meta-GGA LAK and the GGA PBEsol, each self-consistent. A binding energy is the total energy with one core electron taken from one atom, less the ground state's, with the atoms held. The valence electrons relax about the hole. The hole is spherical and has no spin, and the other core electrons are frozen, so there are no multiplets, spin–orbit splittings, satellites or widths. The structures were relaxed beforehand in our DFT code's r²SCAN. The runs have the one k-point (¼, ¼, 0), 0.2 eV of Gaussian smearing and no spin. The electron goes to the Fermi level, so the cell stays neutral. The hole's periodic images are removed by this study's own model of a Gaussian charge between grounded plates, with the oxide's calculated optical permittivity. The metal's electrons screen the hole, partly on its own atom, whose gain is counted in the bands within about 1 eV of the Fermi level. Holes are made only in the metal and within about 5.5 Å of it, since in so small a cell a further one and its images can pull the oxide's conduction band down to the Fermi level. The defect has the lowest form that a search found near its site, from starts that were built by rule or proposed by learned potentials. It's named as it was built, and its bonds show what it became. Only a few of the added and near atoms have a hole. Most near ones were picked for a bond to an added atom or for the largest change of their potential in our DFT code, so they aren't typical. The Fermi level sets its charge. Its own images are removed by that model too, with the static permittivity and a charge that is fitted to the far atoms' levels. Each binding energy is calculated as a difference from the same line in a gas, and put on an absolute scale by the measured O 1s at 539.9 eV in H₂O (as given in Huang, J. Chem. Theory Comput., 20, 7990, 2024). A shift uses no measured value. Against measurements, this study's HSE06 values (r²SCAN's at metals) were off on average by 0.32 eV (28.4%) in 55 shifts of atoms at interfaces or defects (with the right sign in 50 of the 51 of 0.3 eV or more), 0.33 eV (12.1%) in 16 shifts between layers (with the right sign in 16 of the 16 of 0.3 eV or more) and 0.42 eV (42% of a typical shift of 1 eV) in 38 lines counted from another element's or from a metal's Fermi level. Our marks are 25% with nine right signs in ten for each of the first two groups, and 0.5 eV for the third. By those, the first misses. Without GeO₂'s values, whose miss led us to change Ge's PAW file, the first group was 0.29 eV (26.6%) off, and the first misses. 49 more measured values have no calculated one. A measured peak's assignment to a bonding is itself often inferred, and some were measured on another shell, as Ga's and Ge's 3d. Of the shifts in the first two groups, O's 12 were 0.50 eV (32.1%) off. As a test of the frozen core, HSE06's shifts between gas molecules were set against all-electron ΔSCF in PySCF: O 1s was, on average over 15 shifts, 0.02 eV (1%) off. Each value is one atom's, in one small model, and atoms of one bonding differ by a few tenths of an eV in a glass. The core is frozen but for the hole."], "members": [{"member": "TiN(111) with 5.6 more O per nm²: C in place of O (built at O351), 1.4 Å outside the electrode's outer plane at interface 2: O355, 3.0 Å from the defect's centre, with bonds to three Ti and two Zr", "r²SCAN": -0.19, "LAK": -0.19, "PBEsol": -0.17}, {"member": "W(001) with 6.0 more O per nm²: C in place of O (built at O83), in the electrode's outer plane at interface 1: O85, 3.4 Å from the defect's centre, with bonds to two Zr and one W", "note": "With the defect, C275 lies 2.3 Å from the site of O83, on which it was put.", "r²SCAN": 0.77, "LAK": 0.82, "PBEsol": 0.67}], "agreement": {"margin": 0.1, "all methods": {"on_each_member's_sign": {"agree": 2, "disagree": 0}, "on_each_pair's_order": {"agree": 1, "disagree": 0}}, "LAK against r²SCAN": {"on_each_member's_sign": {"agree": 2, "disagree": 0}, "on_each_pair's_order": {"agree": 1, "disagree": 0}, "mean_difference": 0.025, "mean_absolute_difference_as_percent_of_the_mean_size": 5.2, "mean_absolute_difference_in_changes_between_members_as_percent_of_their_mean_size": 5.2}, "PBEsol against r²SCAN": {"on_each_member's_sign": {"agree": 2, "disagree": 0}, "on_each_pair's_order": {"agree": 1, "disagree": 0}, "mean_difference": -0.04, "mean_absolute_difference_as_percent_of_the_mean_size": 12.5, "mean_absolute_difference_in_changes_between_members_as_percent_of_their_mean_size": 12.5}}}, {"quantity": "the change that the defect makes in an atom's Zr 3d binding energy, in eV", "methods_and_checks": ["XPS binding energies by ΔSCF in VASP 6.6.1, with plane waves to 420 eV and PAW potentials, in the meta-GGA r²SCAN, the meta-GGA LAK and the GGA PBEsol, each self-consistent. A binding energy is the total energy with one core electron taken from one atom, less the ground state's, with the atoms held. The valence electrons relax about the hole. The hole is spherical and has no spin, and the other core electrons are frozen, so there are no multiplets, spin–orbit splittings, satellites or widths. The structures were relaxed beforehand in our DFT code's r²SCAN. The runs have the one k-point (¼, ¼, 0), 0.2 eV of Gaussian smearing and no spin. The electron goes to the Fermi level, so the cell stays neutral. The hole's periodic images are removed by this study's own model of a Gaussian charge between grounded plates, with the oxide's calculated optical permittivity. The metal's electrons screen the hole, partly on its own atom, whose gain is counted in the bands within about 1 eV of the Fermi level. Holes are made only in the metal and within about 5.5 Å of it, since in so small a cell a further one and its images can pull the oxide's conduction band down to the Fermi level. The defect has the lowest form that a search found near its site, from starts that were built by rule or proposed by learned potentials. It's named as it was built, and its bonds show what it became. Only a few of the added and near atoms have a hole. Most near ones were picked for a bond to an added atom or for the largest change of their potential in our DFT code, so they aren't typical. The Fermi level sets its charge. Its own images are removed by that model too, with the static permittivity and a charge that is fitted to the far atoms' levels. Each binding energy is calculated as a difference from the same line in a gas. A shift uses no measured value. Against measurements, this study's HSE06 values (r²SCAN's at metals) were off on average by 0.32 eV (28.4%) in 55 shifts of atoms at interfaces or defects (with the right sign in 50 of the 51 of 0.3 eV or more), 0.33 eV (12.1%) in 16 shifts between layers (with the right sign in 16 of the 16 of 0.3 eV or more) and 0.42 eV (42% of a typical shift of 1 eV) in 38 lines counted from another element's or from a metal's Fermi level. Our marks are 25% with nine right signs in ten for each of the first two groups, and 0.5 eV for the third. By those, the first misses. Without GeO₂'s values, whose miss led us to change Ge's PAW file, the first group was 0.29 eV (26.6%) off, and the first misses. 49 more measured values have no calculated one. A measured peak's assignment to a bonding is itself often inferred, and some were measured on another shell, as Ga's and Ge's 3d. As a test of the frozen core, HSE06's shifts between gas molecules were set against all-electron ΔSCF in PySCF: Zr 3d was, in one shift, 0.09 eV (4%) too large. Each value is one atom's, in one small model, and atoms of one bonding differ by a few tenths of an eV in a glass. The core is frozen but for the hole."], "members": [{"member": "TiN(111) with 5.6 more O per nm²: C in place of O (built at O351), 1.4 Å outside the electrode's outer plane at interface 2: Zr339, bonded to the added C, with bonds to six O and one C", "note": "In r²SCAN and PBEsol the hole on Zr339 with the defect takes much of an electron from the metal, so its line is a well-screened state's, up to about 1 eV under the poorly screened one. In LAK and PBEsol the hole on Zr339 in the clean stack takes much of an electron from the metal, so its line is a well-screened state's, up to about 1 eV under the poorly screened one.", "PBEsol": -0.7}, {"member": "W(001) with 6.0 more O per nm²: C in place of O (built at O83), in the electrode's outer plane at interface 1: Zr94, 3.4 Å from the defect's centre, with bonds to six O", "note": "With the defect, C275 lies 2.3 Å from the site of O83, on which it was put. In r²SCAN, LAK and PBEsol the hole on Zr94 with the defect takes much of an electron from the metal, so its line is a well-screened state's, up to about 1 eV under the poorly screened one. In r²SCAN, LAK and PBEsol the hole on Zr94 in the clean stack takes much of an electron from the metal, so its line is a well-screened state's, up to about 1 eV under the poorly screened one.", "r²SCAN": 0.07, "LAK": 0.01, "PBEsol": 0.1}]}]}